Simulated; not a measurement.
{"formula": "Ca6BiO8", "space_group": "Fm-3m", "property": "orbital make-up of the electronic states", "method": {"name": "r²SCAN, with Löwdin's projections of the states", "program": "our DFT code", "known_error": "In our tests on 61 crystals, our DFT code and VASP agreed within 0.05 eV on a centre and 1 point on a share nine times in ten, but another choice of orbitals often changes a share by 10 to 60% of itself, and typically moves a centre by 0.1 eV, or by 0.3 for an early metal's d and 0.7 for a metal's p."}, "notes": ["Our DFT code projects the states on free atoms' orbitals, made orthogonal by Löwdin's method, and our own script averages over energy, so counts and shares are approximate.", "A shell's centre is the mean energy of the middle 80% of its filled states, over all its element's atoms, and its marks are the means around their 10% and 90% points. Its count includes its share of the bonds, so a formally empty shell has one too.", "What a shell has below the lowest energy that is counted, as in the 2s bands of N, O and F, is left out, so its count can be short.", "Energies are from the Fermi level, and states are counted down to −12 eV, or −17 for Bi 6s. A shell may have gaps between its marks, so its centre is a mean and needn't be a level. Weight in a distant band can pull a mark far out, and the centre too.", "Densities of states are of both spins, and are converged to about 5%, except beside narrow peaks and in dips. Those at the Fermi level are averaged over about 0.1 eV, so beside a steep edge they take in its tail.", "The rest of the states lies in shells that aren't named, such as most elements' outer s, or in no orbital, as between the atoms. Most metals' empty p shells aren't projected on, so their neighbours' counts and shares take in part of that weight.", "The empty d shell of Ca is projected on for the shares, and not for the counts.", "The d shell of Ca is wide enough to take in part of the neighbours' states, so its weight at the Fermi level can be too high.", "These states are calculated without spin–orbit coupling, which would split Bi 6p.", "The remaining notes are on the crystal's structure and ground state.", "Without a U, r²SCAN can turn an insulating oxide or halide with moments into a metal.", "r²SCAN can give a metal moments that are too large, or that the real one lacks, and can choose the wrong order."], "caution": "The crystal's structure or ground state is in some doubt; see the notes after the results.", "structure": {"cell": {"a": 9.632}, "sites": [["Ca", "24d", 0, 0.25, 0.25], ["Bi", "4a", 0, 0, 0], ["O", "8c", 0.25, 0.25, 0.25], ["O", "24e", 0.2325, 0, 0]], "relaxed_in": "r²SCAN", "starting_structure": "a calculated one from the Alexandria database"}, "values": {"filled_shells": {"Bi 6s": {"electrons_per_atom": 1.4, "centre_eV": -9.69, "lower_mark_eV": -10.5, "upper_mark_eV": -1.5}, "Bi 6p": {"electrons_per_atom": 1.4, "centre_eV": -5.21, "lower_mark_eV": -5.4, "upper_mark_eV": -5.0}, "O 2p": {"electrons_per_atom": 5.3, "centre_eV": -3.4, "lower_mark_eV": -4.9, "upper_mark_eV": -2.7}}, "states_at_the_fermi_level_per_eV_per_atom": 0.21, "mean_states_per_eV_per_atom_in_ranges_from_the_fermi_level": {"−1.5 to 0 eV": 0.045, "−0.3 to 0 eV": 0.15, "0 to 0.3 eV": 0.16, "0 to 1.5 eV": 0.044}, "shares_at_the_fermi_level_percent": {"O 2p": 63, "Bi 6s": 26, "Ca 3d": 6, "the rest": 5}, "states_at_the_fermi_level_per_eV_per_atom_of_its_element": {"Ca 3d": 0.032, "Bi 6s": 0.81, "Bi 6p": 0.002, "O 2p": 0.25}}, "ground_state": {"method": "r²SCAN", "program": "our DFT code", "energy_above_hull_meV_per_atom": 51, "magnetic_order": "ferromagnetic", "kind_of_order_is_decided_in_this_method": false}, "notes_on_the_results": {"notes": ["Within 1.5 eV of the Fermi level the density of states, per eV and atom and averaged over about 0.1 eV, is highest (0.21) at the Fermi level. It stays above half of that from −0.28 to +0.38 eV. Within 1.5 eV of the Fermi level it is lowest (0.000) at the upper end of that range.", "The remaining notes are on the crystal's structure and ground state.", "The magnetic order is undecided, since the lowest states are too close to rank with confidence.", "The ground state's Fermi level lies about 1.1 eV above a gap of about 1.3 eV, with 1 electron between them for every 15 atoms, and about 0.4 eV below a gap of about 2.3 eV, with 1 hole between them for every 15 atoms.", "By the formula's charges, its Bi has a partly filled s shell, so in the real crystal those ions may split into two valences, and have no moments. In our tests the lowest forms of BaBiO₃, SrBiO₃ and BiO₂ had two Bi sites and no moments."]}, "run_times": {"this_property": ["Our DFT code, r²SCAN single point with density of states, 4 runs (15 atoms, 12×12×12 k-mesh for the density of states, spin-polarised): from 21 s (7×7×7 k-mesh) to 43 s (10×10×10 k-mesh) on 16 vCPUs (AMD EPYC), summing to 2.2 min.", "Of these, the runs added for the analysis of the shells (methods run: r²SCAN) used 17 vCPU-minutes.", "Of these, the runs added for the analysis of the Fermi level (methods run: r²SCAN) used 18 vCPU-minutes.", "A calculation may also rest on runs that weren't added for it."]}}